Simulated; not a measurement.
{"material": "amorphous Ta₀.₈Ba₀.₂O₂.₂ on SiGe₃", "family": "amorphous insulators on silicon, germanium and other cubic channels", "design": {"channel": "SiGe3", "host": "Ta", "guest": "Ba", "share": 0.2, "nitrogen": 0}, "what": "one cell of amorphous Ta₀.₈Ba₀.₂O₂.₂", "formula": "Ba6Ta24O66", "method": "Quenched from the melt with the learned potential PET-MAD, which also gave the vibrations, and relaxed with its cell in r²SCAN (our DFT code). The gap with vibrations is from one snapshot, so its difference from the gap at rest is noisy. A gap is at Γ. It passes over one filled level for every 20 anions, and up to as many empty ones that are spread over fewer than ten atoms. The optical permittivity is from r²SCAN in VASP.", "check_against_measurements": {"summary": "This method failed its check, against internal photoemission from one group on 12 channels and photoemission from seven groups on silicon. Between channels, a change in the insulator's conduction edge over the channel's valence edge was 0.68 eV off (root mean square), where 0.5 was allowed and predicting no change gives 0.70. A change of insulator was 0.69 eV off for electrons, against 0.64, and 0.87 for holes, against 0.92. Without silica, both were about twice as far off as predicting no change. Against internal photoemission, the conduction edges of insulators other than silica lay 0.5 eV too low on silicon, on average, and 0.5 eV too high on germanium. Barriers for holes were 0.7 eV too high on average, and Al₂O₃'s and HfO₂'s on silicon 0.9 to 2.3 eV too high. Nine of the alloy channels weren't compared, SiGe among them. The channel's gap, which the barrier for electrons subtracts, is unchecked, as are the density, the permittivity and the bonds.", "properties": {}}, "caveats": ["By our own rule, a cell is partly crystallised if its cations' strongest Bragg peak is over half a perfect crystal's. Glassy ones have 0.15 to 0.4 of it, and some lie between.", "The hybrid's gaps of these glasses can miss those of real films by about 2 eV either way. Silica's is 9.9 eV against a measured 8.9 (Afanas'ev and Stesmans, 2000)."], "quench_ps": 13.8, "partly_crystallised": false, "density_g_cm3": 6.534, "optical_permittivity_zz": 3.615, "gap_ev": {"r2scan": 4.006, "hse06": 5.058, "dielectric_dependent_pbe0": 6.065, "dielectric_dependent_pbe0_with_vibrations": 5.783}, "cations": {"Ba": {"anions_around": 7.167, "median_bond_angstrom": 2.798}, "Ta": {"anions_around": 5.708, "median_bond_angstrom": 1.966}}, "largest_force_left_ev_angstrom": 0.036, "structure_from_learned_potential": {"lattice_angstrom": [[11.736, 0.0, 0.0], [0.0, 11.736, 0.0], [0.0, 0.0, 11.736]], "sites_fractional": [["Ta", 0.6581, 0.5909, 0.8488], ["O", 0.5148, 0.4401, 0.4939], ["Ta", 0.5776, 0.455, 0.3453], ["O", 0.2518, 0.651, 0.2494], ["O", 0.868, 0.0676, 0.7219], ["O", 0.8949, 0.9156, 0.2639], ["Ta", 0.3481, 0.4375, 0.486], ["Ba", 0.6737, 0.8006, 0.2861], ["Ta", 0.4509, 0.2034, 0.9034], ["Ta", 0.1167, 0.6383, 0.3408], ["Ta", 0.409, 0.628, 0.2184], ["Ta", 0.9714, 0.9432, 0.7859], ["Ta", 0.1885, 0.1708, 0.4538], ["O", 0.3139, 0.2885, 0.4543], ["O", 0.9917, 0.5344, 0.8856], ["O", 0.0368, 0.7489, 0.261], ["O", 0.0822, 0.5064, 0.2399], ["O", 0.9146, 0.8657, 0.9397], ["Ba", 0.6791, 0.1791, 0.1335], ["O", 0.5597, 0.3753, 0.1857], ["O", 0.0343, 0.7053, 0.0399], ["O", 0.6196, 0.9037, 0.0837], ["O", 0.8615, 0.8607, 0.6846], ["O", 0.9186, 0.3614, 0.3471], ["O", 0.6148, 0.5335, 0.9991], ["O", 0.3817, 0.92, 0.4805], ["Ta", 0.9129, 0.056, 0.3305], ["O", 0.4859, 0.1383, 0.53], ["O", 0.3398, 0.4273, 0.6533], ["Ta", 0.9593, 0.151, 0.0235], ["O", 0.5843, 0.2991, 0.9574], ["O", 0.4074, 0.7532, 0.6658], ["O", 0.9808, 0.572, 0.4345], ["O", 0.0537, 0.9636, 0.104], ["O", 0.8569, 0.9772, 0.4744], ["Ta", 0.4014, 0.1146, 0.6668], ["O", 0.8387, 0.4062, 0.5796], ["O", 0.5265, 0.1919, 0.7569], ["O", 0.7358, 0.4832, 0.7828], ["O", 0.6336, 0.9134, 0.6215], ["Ta", 0.6338, 0.1604, 0.4342], ["O", 0.1026, 0.9586, 0.7126], ["O", 0.6717, 0.911, 0.845], ["O", 0.1589, 0.2649, 0.284], ["Ba", 0.2439, 0.8373, 0.8238], ["O", 0.4726, 0.0801, 0.0008], ["O", 0.0319, 0.7644, 0.7966], ["Ba", 0.2328, 0.1051, 0.1317], ["O", 0.6195, 0.706, 0.7355], ["O", 0.0874, 0.2421, 0.0346], ["Ta", 0.4403, 0.0234, 0.3561], ["O", 0.8138, 0.7922, 0.1109], ["O", 0.1953, 0.4904, 0.4245], ["O", 0.7144, 0.5395, 0.3949], ["O", 0.3536, 0.6016, 0.5426], ["O", 0.4724, 0.8342, 0.8961], ["O", 0.5092, 0.1647, 0.3115], ["Ta", 0.0837, 0.3814, 0.3507], ["O", 0.3239, 0.1634, 0.8115], ["O", 0.9298, 0.1394, 0.192], ["O", 0.7648, 0.1262, 0.3398], ["O", 0.8019, 0.0335, 0.0241], ["Ta", 0.9502, 0.6809, 0.9018], ["O", 0.1981, 0.7404, 0.4519], ["Ta", 0.9747, 0.8334, 0.1314], ["Ta", 0.4483, 0.8981, 0.0466], ["O", 0.4369, 0.7272, 0.3677], ["O", 0.2612, 0.6066, 0.8082], ["Ba", 0.7704, 0.2719, 0.762], ["O", 0.2544, 0.1182, 0.5906], ["O", 0.0921, 0.2973, 0.4935], ["Ta", 0.7843, 0.981, 0.6126], ["O", 0.4961, 0.5396, 0.8108], ["Ta", 0.5094, 0.4224, 0.0436], ["Ta", 0.7519, 0.8919, 0.9867], ["O", 0.3869, 0.5241, 0.0913], ["O", 0.4328, 0.9581, 0.2139], ["Ta", 0.3509, 0.7632, 0.4942], ["O", 0.0567, 0.0832, 0.4014], ["O", 0.6606, 0.3165, 0.3833], ["O", 0.5983, 0.9912, 0.3995], ["O", 0.7805, 0.6896, 0.9041], ["O", 0.2866, 0.0857, 0.3512], ["O", 0.7116, 0.139, 0.5732], ["Ta", 0.3759, 0.5759, 0.7136], ["O", 0.0043, 0.0633, 0.8958], ["O", 0.4415, 0.7521, 0.1216], ["O", 0.298, 0.9245, 0.0203], ["Ta", 0.8534, 0.4712, 0.4457], ["Ta", 0.5526, 0.8495, 0.7458], ["Ba", 0.155, 0.4575, 0.0053], ["O", 0.5707, 0.5937, 0.2455], ["O", 0.3754, 0.3269, 0.9842], ["O", 0.4066, 0.4852, 0.3261], ["O", 0.4281, 0.9692, 0.7149], ["O", 0.8503, 0.2498, 0.9767]]}, "structure_after_r2scan": {"lattice_angstrom": [[11.908, -0.494, -0.477], [-0.494, 11.709, 0.433], [-0.477, 0.433, 11.395]], "sites_fractional": [["Ta", 0.6518, 0.582, 0.8658], ["O", 0.5257, 0.4132, 0.4936], ["Ta", 0.5751, 0.4524, 0.3373], ["O", 0.2374, 0.6327, 0.2339], ["O", 0.8584, 0.0656, 0.7541], ["O", 0.8951, 0.8981, 0.281], ["Ta", 0.3649, 0.4321, 0.5046], ["Ba", 0.6663, 0.7975, 0.3027], ["Ta", 0.4473, 0.2093, 0.8882], ["Ta", 0.1095, 0.6067, 0.3362], ["Ta", 0.3934, 0.6226, 0.2121], ["Ta", 0.9919, 0.9899, 0.8238], ["Ta", 0.1974, 0.1451, 0.4514], ["O", 0.3335, 0.2669, 0.5233], ["O", 0.994, 0.6055, 0.8258], ["O", 0.0138, 0.7103, 0.2661], ["O", 0.0774, 0.4763, 0.2383], ["O", 0.8981, 0.8878, 0.9655], ["Ba", 0.6883, 0.2164, 0.128], ["O", 0.5425, 0.3793, 0.1891], ["O", 0.9876, 0.6955, 0.0365], ["O", 0.6056, 0.9144, 0.0819], ["O", 0.8846, 0.8558, 0.7321], ["O", 0.9202, 0.3139, 0.3577], ["O", 0.633, 0.5229, 0.024], ["O", 0.3726, 0.9124, 0.4492], ["Ta", 0.9185, 0.0351, 0.3434], ["O", 0.5048, 0.1425, 0.4996], ["O", 0.3599, 0.4375, 0.6733], ["Ta", 0.9591, 0.1947, 0.0419], ["O", 0.5745, 0.3134, 0.9524], ["O", 0.4002, 0.7731, 0.6478], ["O", 0.9878, 0.5172, 0.4272], ["O", 0.0678, 0.9283, 0.1362], ["O", 0.8667, 0.9682, 0.5006], ["Ta", 0.4171, 0.1429, 0.6319], ["O", 0.8403, 0.3831, 0.584], ["O", 0.5259, 0.2266, 0.7377], ["O", 0.6979, 0.4791, 0.7808], ["O", 0.6538, 0.8702, 0.6212], ["Ta", 0.6523, 0.1432, 0.4227], ["O", 0.0902, 0.038, 0.7198], ["O", 0.6709, 0.9139, 0.8411], ["O", 0.1616, 0.2543, 0.3003], ["Ba", 0.2471, 0.893, 0.7565], ["O", 0.4853, 0.0833, 0.9834], ["O", 0.0668, 0.8453, 0.8581], ["Ba", 0.2207, 0.102, 0.1067], ["O", 0.5564, 0.6853, 0.7604], ["O", 0.0854, 0.2918, 0.0553], ["Ta", 0.4393, 0.0294, 0.3353], ["O", 0.7855, 0.8014, 0.1204], ["O", 0.2067, 0.4637, 0.4391], ["O", 0.7256, 0.5282, 0.3814], ["O", 0.3995, 0.6002, 0.5431], ["O", 0.4603, 0.8502, 0.8806], ["O", 0.5362, 0.1608, 0.2825], ["Ta", 0.0815, 0.3544, 0.3688], ["O", 0.333, 0.147, 0.7799], ["O", 0.9487, 0.1353, 0.204], ["O", 0.7739, 0.1049, 0.3354], ["O", 0.794, 0.0666, 0.0248], ["Ta", 0.9393, 0.7295, 0.8718], ["O", 0.2007, 0.7083, 0.4474], ["Ta", 0.9561, 0.8171, 0.1362], ["Ta", 0.4337, 0.9073, 0.0316], ["O", 0.432, 0.7292, 0.3471], ["O", 0.2752, 0.6236, 0.7913], ["Ba", 0.7517, 0.2737, 0.7614], ["O", 0.2739, 0.0583, 0.5748], ["O", 0.1066, 0.253, 0.5096], ["Ta", 0.7922, 0.9632, 0.6374], ["O", 0.4747, 0.5145, 0.8677], ["Ta", 0.4896, 0.4274, 0.0272], ["Ta", 0.7396, 0.9196, 0.9993], ["O", 0.3774, 0.5182, 0.0854], ["O", 0.4092, 0.9674, 0.1916], ["Ta", 0.3538, 0.754, 0.4759], ["O", 0.0719, 0.0428, 0.4095], ["O", 0.6898, 0.3139, 0.3823], ["O", 0.5887, 0.9807, 0.3969], ["O", 0.7761, 0.6904, 0.8841], ["O", 0.3034, 0.1071, 0.3375], ["O", 0.7197, 0.1089, 0.5761], ["Ta", 0.3973, 0.5919, 0.7269], ["O", 0.0256, 0.099, 0.9424], ["O", 0.415, 0.754, 0.1057], ["O", 0.2924, 0.9442, 0.9789], ["Ta", 0.8407, 0.4234, 0.4333], ["Ta", 0.5406, 0.8578, 0.7386], ["Ba", 0.1303, 0.5132, 0.0034], ["O", 0.5589, 0.5999, 0.2506], ["O", 0.3679, 0.3035, 0.9799], ["O", 0.401, 0.4806, 0.3323], ["O", 0.4726, 0.9948, 0.6868], ["O", 0.854, 0.2907, 0.9806]]}, "run_times": ["r²SCAN and HSE06 on the channel's crystal in our DFT code (8 atoms): 227 s on 16 vCPUs (AMD EPYC).", "melt, quench and vibrations of the glass with PET-MAD, 6 runs (96 atoms): 2,279 to 2,693 s each on 4 vCPUs (AMD EPYC).", "r²SCAN relaxation of the glass in our DFT code, 6 runs (96 atoms): 522 to 779 s each on 16 vCPUs (AMD EPYC, Intel Xeon).", "levels of the glass in our DFT code, once with HSE06 and twice with dielectric-dependent PBE0, 6 runs (96 atoms): 203 to 395 s each on 16 vCPUs (AMD EPYC).", "melt and quench of the insulator on the channel with PET-MAD, 10 runs (216 atoms): 884 to 1,114 s each on 16 vCPUs (AMD EPYC, Intel Xeon).", "r²SCAN relaxation of the stack in our DFT code, 10 runs (216 atoms): 244 to 670 s each on 16 vCPUs (AMD EPYC, Intel Xeon)."]}